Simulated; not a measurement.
{"formula": "SrPt2As2", "space_group": "P4/nmm", "property": "orbital make-up of the electronic states", "method": {"name": "r²SCAN, with Löwdin's projections of the states", "program": "our DFT code", "known_error": "In our tests on 61 crystals, our DFT code and VASP agreed within 0.05 eV on a centre and 1 point on a share nine times in ten, but another choice of orbitals often changes a share by 10 to 60% of itself, and typically moves a centre by 0.1 eV, or by 0.3 for an early metal's d and 0.7 for a metal's p."}, "notes": ["Our DFT code projects the states on free atoms' orbitals, made orthogonal by Löwdin's method, and our own script averages over energy, so counts and shares are approximate.", "A shell's centre is the mean energy of the middle 80% of its filled states, over all its element's atoms, and its marks are the means around their 10% and 90% points. Its count includes its share of the bonds, so a formally empty shell has one too.", "Energies are from the Fermi level, and states are counted down to −12 eV, or −17 for As 4s and As 4p. A shell may have gaps between its marks, so its centre is a mean and needn't be a level. Weight in a distant band can pull a mark far out, and the centre too.", "Densities of states are of both spins, and are converged to about 5%, except beside narrow peaks and in dips. Those at the Fermi level are averaged over about 0.1 eV, so beside a steep edge they take in its tail.", "The rest of the states lies in shells that aren't named, such as most elements' outer s, or in no orbital, as between the atoms. Most metals' empty p shells aren't projected on, so their neighbours' counts and shares take in part of that weight.", "The empty d shell of Sr is projected on for the shares, and not for the counts.", "The d shell of Sr is wide enough to take in part of the neighbours' states, so its weight at the Fermi level can be too high.", "These states are calculated without spin–orbit coupling, which would split Pt 5d.", "The remaining notes are on the crystal's structure and ground state.", "A real form can lie above another if it is made at high pressure or temperature. DFT can also misrank two forms, as r²SCAN puts rutile above anatase, and hcp Co above bcc."], "caution": "The crystal's structure or ground state is in some doubt; see the notes after the results.", "structure": {"origin_choice": 2, "cell": {"a": 4.509, "c": 9.853}, "sites": [["Sr", "2c", 0.25, 0.25, 0.2517], ["Pt", "2a", 0.75, 0.25, 0], ["Pt", "2c", 0.25, 0.25, 0.6174], ["As", "2b", 0.75, 0.25, 0.5], ["As", "2c", 0.25, 0.25, 0.8723]], "relaxed_in": "r²SCAN", "starting_structure": "a calculated one from the Materials Project"}, "values": {"filled_shells": {"Pt 5d": {"electrons_per_atom": 9.0, "centre_eV": -3.61, "lower_mark_eV": -5.6, "upper_mark_eV": -1.4}, "As 4s": {"electrons_per_atom": 1.7, "centre_eV": -11.61, "lower_mark_eV": -13.0, "upper_mark_eV": -4.2}, "As 4p": {"electrons_per_atom": 3.7, "centre_eV": -4.23, "lower_mark_eV": -6.6, "upper_mark_eV": -0.7}}, "states_at_the_fermi_level_per_eV_per_atom": 0.61, "mean_states_per_eV_per_atom_in_ranges_from_the_fermi_level": {"−1.5 to 0 eV": 0.53, "−0.3 to 0 eV": 0.56, "0 to 0.3 eV": 0.46, "0 to 1.5 eV": 0.34}, "shares_at_the_fermi_level_percent": {"As 4p": 37, "Pt 5d": 36, "Sr 4d": 14, "As 4s": 5, "the rest": 8}, "states_at_the_fermi_level_per_eV_per_atom_of_its_element": {"Sr 4d": 0.41, "Pt 5d": 0.54, "As 4s": 0.083, "As 4p": 0.57}}, "ground_state": {"method": "r²SCAN", "program": "our DFT code", "energy_above_hull_meV_per_atom": 81, "magnetic_order": "none"}, "notes_on_the_results": {"notes": ["Within 1.5 eV of the Fermi level the density of states, per eV and atom and averaged over about 0.1 eV, is highest (0.70) at −0.85 eV. Within 1.5 eV of the Fermi level it is lowest (0.23) at +0.65 eV.", "The remaining notes are on the crystal's structure and ground state.", "Another structure of this formula, one from the Materials Project in space group P2_1/c, lies 15 meV per atom below the crystal."]}, "run_times": {"this_property": ["Our DFT code, r²SCAN single point with density of states, 2 runs (10 atoms, 256 k-points, 1,575-point k-mesh for the density of states): 15 to 16 s each on 16 vCPUs (AMD EPYC).", "Of these, the runs added for the analysis of the shells (methods run: r²SCAN) used 4.0 vCPU-minutes.", "Of these, the runs added for the analysis of the Fermi level (methods run: r²SCAN) used 4.3 vCPU-minutes.", "A calculation may also rest on runs that weren't added for it."]}}